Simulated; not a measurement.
{"material": "amorphous SiO₂/largely crystalline HfO₂ with an oxide layer of 75% La and 25% Ga", "family": "dipole layers between amorphous silica and largely crystalline hafnia", "design": {"dopant": "La", "codopant": "Ga", "share": 25}, "added_cations_1e14_per_cm2": {"Ga": 1.81, "La": 5.44}, "method": "Learned potentials made this structure. NEP89 quenched the two films, and PET-MAD relaxed them, and then, with every mass set to 25 u, melted the middle of the stack at 5000 K, held it at 3200 K for 4.5 ps, cooled it to 1400 K in 9 ps and then to 100 K, and relaxed it. r²SCAN at 500 eV (PAW, Γ point, dipole correction) then relaxed it for up to 12 steps, towards 0.12 eV/Å. Atoms tagged 0 stayed where the potentials put them, and those tagged 2 moved as one body. The undoped stacks' and crystalline oxides' values were calculated beforehand in the DFT code, with the same PAW files. A threshold shift is the vacuum step of a blank, which is the same stack with a layer of HfO₂, less this stack's.", "check_against_measurements": "This method missed its check: for six elements, differences between mean shifts were 0.32 V off, where 0.25 was allowed and predicting no change gives 0.44. That supports a large change's direction, and not its size. The other quantities are unchecked. No measured shift was compared for Ga.", "limits": "There is no silicon channel, gate metal or fixed charge, and the layer was put at the interface by hand. The potentials have no explicit long-range electrostatics. PET-MAD's energies favour large dipoles more than r²SCAN's do, so it probably exaggerates differences between layers. The slab's free faces can set its gap. The melt's height is fixed by an assumed volume for each oxide, which the added thickness mostly repeats.", "note": "This is one small glass. Its step scatters from glass to glass by 0.6 to 1.2 V, depending on the layer, so only the mean of many is a prediction. A state's shares are as the DFT code divides it among the atoms, and another division would give other shares.", "zero_of_the_shifts": "The blank only adds HfO₂ to HfO₂, which should shift nothing, yet its vacuum step lies 0.26 ± 0.05 V from that of the stack with no layer, for an unknown cause. So the zero of these shifts is unsure by about that much, and those from the blank were mostly more negative than the measured ones.", "threshold_shift_of_all_cells_V": {"mean": -0.557, "standard_error": 0.062, "cells": 128, "mean_from_the_stack_with_no_layer": -0.292}, "r2SCAN": {"vacuum_step_hafnia_less_silica_eV": -0.301, "slab_gap_eV": 3.979, "highest_filled_state_shares": {"O": 0.96, "Si": 0.0, "Hf": 0.04, "La": 0.0, "Ga": 0.0}, "lowest_empty_state_shares": {"O": 0.23, "Si": 0.03, "Hf": 0.0, "La": 0.73, "Ga": 0.01}, "threshold_shift_V": -1.643, "largest_force_left_eV_per_angstrom": 0.089, "dopants": {"Ga": {"effective_coordination_number": 4.84, "oxygen_bond_angstrom": 1.921, "share_of_its_oxygens_on_Si": 0.38, "share_of_its_oxygens_on_Hf": 0.38}, "La": {"effective_coordination_number": 5.53, "oxygen_bond_angstrom": 2.446, "share_of_its_oxygens_on_Si": 0.38, "share_of_its_oxygens_on_Hf": 0.54}}, "Si_O_Si_bridges": 44, "oxygens_on_one_Si": 8, "O_O_bonds": 0}, "structure_from_the_learned_potentials": {"cell_angstrom": [10.5, 10.5, 29.0], "elements": "O O O O O Si Si O Si Si Si Si O O O O O O Si O O O Si O Si Si O Si Si O O O O O O Si O O O O Si O O O O Si Si Si O O O Si Si Si O O O O O O O Si O O O Si O O Si Si O O Hf Hf O Hf Hf O Hf O O O O O Hf O O O O Hf O O Hf Hf Hf Hf Hf O Hf O O Hf Hf O O O O O O O O Hf O O Hf O Hf O O O O O Hf O O Hf O O O O O Hf O O O O Hf O Hf O O O Hf O O O La Ga La O O O O La O O O O La La La O Ga O", "tags": "11100010101011010011110001001100010111001110101101010011110111000111000021212112221112111112212111112221211122222222222121111112212221112112122211111111111111111111", "positions_angstrom": [[7.254, 0.856, 9.519], [1.226, 7.918, 9.607], [0.595, 9.663, 14.34], [3.056, 2.138, 5.264], [9.836, 2.84, 7.557], [6.588, 8.017, 8.514], [9.171, 8.365, 11.193], [6.633, 6.939, 7.31], [2.784, 8.218, 9.322], [5.746, 5.693, 6.822], [7.664, 4.034, 12.415], [9.728, 3.36, 6.003], [8.995, 9.794, 10.465], [4.148, 2.526, 12.854], [7.892, 8.933, 8.359], [2.748, 1.016, 11.225], [4.562, 0.267, 6.432], [6.863, 2.815, 7.497], [6.716, 6.834, 11.417], [1.555, 3.288, 11.675], [8.938, 4.126, 13.34], [6.394, 7.268, 9.91], [1.737, 2.535, 6.098], [1.404, 1.349, 7.174], [3.181, 6.99, 6.677], [0.412, 6.527, 9.836], [0.522, 5.616, 8.506], [4.098, 9.515, 7.298], [10.154, 10.147, 13.108], [3.114, 7.737, 13.483], [2.936, 9.624, 8.45], [5.341, 8.984, 8.187], [10.031, 4.957, 6.128], [0.331, 0.952, 12.304], [1.696, 6.51, 6.276], [1.269, 1.744, 11.198], [3.53, 8.114, 10.768], [3.301, 5.624, 11.809], [3.284, 7.019, 8.312], [5.412, 4.876, 8.183], [4.018, 1.017, 12.235], [0.596, 1.671, 9.701], [7.336, 5.359, 11.487], [1.871, 3.975, 6.866], [4.0, 10.355, 13.359], [6.883, 3.196, 5.902], [1.85, 4.864, 12.121], [5.263, 3.005, 13.952], [3.531, 8.483, 6.175], [1.056, 10.412, 17.975], [0.426, 2.668, 5.142], [3.745, 7.173, 12.104], [5.512, 3.273, 8.297], [0.095, 1.511, 8.13], [9.429, 7.114, 10.2], [7.77, 7.968, 11.992], [0.846, 5.7, 11.139], [8.616, 10.398, 13.55], [6.562, 4.777, 5.773], [5.526, 0.776, 11.509], [7.501, 2.663, 11.515], [8.383, 10.287, 9.069], [9.449, 0.382, 8.032], [4.343, 6.039, 6.097], [8.344, 2.953, 5.295], [6.495, 1.771, 10.61], [5.521, 2.791, 9.824], [5.402, 7.156, 12.339], [0.892, 5.282, 6.968], [4.426, 1.811, 6.055], [4.299, 2.592, 7.478], [5.72, 2.302, 5.207], [7.443, 1.771, 23.428], [0.682, 0.786, 19.739], [2.19, 0.628, 23.847], [0.431, 6.349, 19.848], [3.942, 1.778, 23.427], [5.63, 10.023, 20.307], [9.025, 8.717, 18.37], [2.187, 5.882, 23.855], [0.439, 3.031, 21.849], [9.19, 8.321, 23.797], [5.733, 7.313, 19.533], [2.234, 8.109, 16.146], [3.974, 0.709, 19.748], [5.694, 0.628, 23.85], [3.837, 2.247, 18.202], [6.242, 2.813, 16.886], [2.24, 9.906, 20.149], [7.3, 0.638, 19.851], [0.302, 2.456, 18.623], [0.437, 5.557, 22.04], [3.937, 7.032, 23.425], [2.275, 8.65, 18.217], [9.19, 9.689, 22.318], [5.554, 3.475, 18.627], [7.378, 6.19, 19.782], [5.707, 1.934, 19.865], [9.248, 3.771, 18.422], [9.125, 4.752, 20.216], [9.187, 5.88, 23.858], [0.439, 1.774, 23.428], [5.691, 9.692, 22.322], [4.052, 9.978, 18.089], [5.689, 5.884, 23.854], [2.257, 7.277, 19.827], [3.87, 7.352, 17.94], [3.986, 4.806, 18.244], [7.442, 0.306, 22.03], [5.689, 3.07, 23.802], [9.19, 3.066, 23.81], [2.189, 9.695, 22.319], [2.186, 8.323, 23.791], [0.439, 8.283, 21.838], [7.44, 7.028, 23.427], [0.439, 0.31, 22.032], [9.189, 4.438, 22.335], [7.449, 3.029, 21.849], [5.686, 8.324, 23.797], [1.993, 3.88, 16.547], [3.94, 8.284, 21.839], [7.272, 4.776, 18.311], [2.101, 3.547, 18.565], [2.231, 4.789, 20.212], [9.261, 10.196, 20.048], [5.718, 8.273, 17.5], [0.44, 5.038, 18.359], [7.444, 8.278, 21.841], [3.939, 5.556, 22.042], [5.917, 9.677, 15.886], [3.943, 0.31, 22.035], [5.69, 4.444, 22.332], [2.191, 3.069, 23.802], [7.619, 7.38, 17.814], [2.286, 1.919, 20.035], [10.095, 1.524, 15.671], [0.438, 7.03, 23.424], [5.659, 4.84, 20.266], [3.989, 6.226, 19.744], [9.188, 0.623, 23.848], [0.372, 7.839, 18.336], [7.442, 5.556, 22.041], [2.187, 4.442, 22.331], [3.941, 3.031, 21.845], [5.572, 6.808, 16.069], [6.364, 4.084, 13.423], [0.236, 3.531, 14.899], [2.414, 9.119, 14.568], [7.946, 1.062, 16.332], [6.04, 1.63, 14.417], [8.184, 2.027, 18.663], [9.003, 4.014, 16.429], [2.364, 0.236, 15.597], [6.962, 4.976, 15.88], [10.31, 8.736, 12.243], [9.376, 9.645, 16.645], [7.222, 9.95, 18.244], [1.663, 4.988, 13.705], [4.274, 1.137, 16.206], [6.37, 9.702, 13.645], [3.224, 5.829, 15.891], [9.077, 7.268, 19.968], [0.513, 0.006, 16.128], [4.572, 3.856, 15.123]]}, "structure_after_r2SCAN": {"cell_angstrom": [10.5, 10.5, 29.0], "elements": "O O O O O Si Si O Si Si Si Si O O O O O O Si O O O Si O Si Si O Si Si O O O O O O Si O O O O Si O O O O Si Si Si O O O Si Si Si O O O O O O O Si O O O Si O O Si Si O O Hf Hf O Hf Hf O Hf O O O O O Hf O O O O Hf O O Hf Hf Hf Hf Hf O Hf O O Hf Hf O O O O O O O O Hf O O Hf O Hf O O O O O Hf O O Hf O O O O O Hf O O O O Hf O Hf O O O Hf O O O La Ga La O O O O La O O O O La La La O Ga O", "tags": "11100010101011010011110001001100010111001110101101010011110111000111000021212112221112111112212111112221211122222222222121111112212221112112122211111111111111111111", "positions_angstrom": [[7.19, 0.843, 9.405], [1.274, 7.91, 9.641], [0.808, 9.573, 14.207], [3.056, 2.138, 5.264], [9.836, 2.84, 7.557], [6.588, 8.017, 8.514], [9.19, 8.375, 11.157], [6.633, 6.939, 7.31], [2.82, 8.219, 9.33], [5.746, 5.693, 6.822], [7.688, 3.953, 12.297], [9.728, 3.36, 6.003], [8.885, 9.818, 10.494], [4.047, 2.388, 12.901], [7.892, 8.933, 8.359], [2.776, 0.965, 11.133], [4.562, 0.267, 6.432], [6.863, 2.815, 7.497], [6.818, 6.736, 11.362], [1.59, 3.27, 11.6], [8.81, 4.052, 13.409], [6.443, 7.251, 9.894], [1.737, 2.535, 6.098], [1.404, 1.349, 7.174], [3.181, 6.99, 6.677], [0.42, 6.539, 9.827], [0.522, 5.616, 8.506], [4.098, 9.515, 7.298], [10.29, 10.1, 13.068], [3.235, 7.608, 13.388], [2.936, 9.624, 8.45], [5.341, 8.984, 8.187], [10.031, 4.957, 6.128], [0.396, 0.938, 12.263], [1.696, 6.51, 6.276], [1.314, 1.722, 11.153], [3.641, 8.112, 10.727], [3.329, 5.582, 11.571], [3.284, 7.019, 8.312], [5.412, 4.876, 8.183], [4.026, 0.932, 12.168], [0.6, 1.661, 9.68], [7.515, 5.293, 11.344], [1.871, 3.975, 6.866], [4.046, 10.172, 13.182], [6.883, 3.196, 5.902], [1.903, 4.856, 12.007], [5.292, 2.94, 13.822], [3.531, 8.483, 6.175], [1.418, 10.405, 17.792], [0.426, 2.668, 5.142], [3.842, 7.079, 12.002], [5.512, 3.273, 8.297], [0.095, 1.511, 8.13], [9.444, 7.165, 10.113], [7.841, 7.88, 11.99], [0.803, 5.674, 11.116], [8.757, 10.313, 13.545], [6.562, 4.777, 5.773], [5.542, 0.783, 11.446], [7.642, 2.584, 11.371], [8.361, 10.293, 9.052], [9.449, 0.382, 8.032], [4.343, 6.039, 6.097], [8.344, 2.953, 5.295], [6.515, 1.76, 10.547], [5.524, 2.816, 9.828], [5.486, 6.974, 12.262], [0.892, 5.282, 6.968], [4.426, 1.811, 6.055], [4.299, 2.592, 7.478], [5.72, 2.302, 5.207], [7.745, 1.686, 23.236], [0.981, 0.74, 19.569], [2.492, 0.543, 23.656], [0.744, 6.303, 19.69], [4.244, 1.693, 23.236], [5.93, 9.967, 20.121], [9.323, 8.635, 18.219], [2.489, 5.797, 23.664], [0.741, 2.946, 21.657], [9.492, 8.236, 23.605], [6.029, 7.234, 19.348], [2.599, 8.251, 15.992], [4.281, 0.677, 19.603], [5.996, 0.543, 23.659], [4.122, 2.21, 18.058], [6.537, 2.724, 16.691], [2.535, 9.852, 19.969], [7.603, 0.567, 19.667], [0.59, 2.398, 18.455], [0.739, 5.472, 21.849], [4.24, 6.947, 23.233], [2.588, 8.629, 18.086], [9.492, 9.604, 22.127], [5.848, 3.426, 18.427], [7.683, 6.104, 19.589], [6.025, 1.875, 19.653], [9.534, 3.701, 18.244], [9.389, 4.664, 20.033], [9.49, 5.795, 23.666], [0.741, 1.689, 23.236], [5.993, 9.608, 22.131], [4.356, 9.946, 17.946], [5.992, 5.799, 23.663], [2.569, 7.22, 19.678], [4.154, 7.3, 17.766], [4.272, 4.756, 18.054], [7.744, 0.221, 21.838], [5.991, 2.985, 23.611], [9.493, 2.981, 23.619], [2.491, 9.61, 22.127], [2.488, 8.238, 23.599], [0.741, 8.198, 21.646], [7.742, 6.944, 23.236], [0.741, 0.225, 21.841], [9.491, 4.354, 22.144], [7.751, 2.944, 21.657], [5.988, 8.239, 23.605], [2.236, 3.844, 16.375], [4.242, 8.199, 21.647], [7.56, 4.699, 18.102], [2.377, 3.499, 18.394], [2.542, 4.726, 20.035], [9.564, 10.121, 19.861], [6.028, 8.171, 17.336], [0.737, 4.984, 18.221], [7.746, 8.193, 21.649], [4.241, 5.471, 21.85], [6.174, 9.607, 15.706], [4.245, 0.225, 21.843], [5.992, 4.359, 22.141], [2.494, 2.984, 23.611], [7.919, 7.306, 17.652], [2.573, 1.868, 19.87], [10.299, 1.442, 15.481], [0.74, 6.946, 23.233], [5.961, 4.764, 20.073], [4.282, 6.153, 19.574], [9.49, 0.538, 23.657], [0.69, 7.796, 18.18], [7.744, 5.471, 21.85], [2.489, 4.357, 22.14], [4.244, 2.946, 21.654], [5.882, 6.712, 15.898], [6.244, 4.002, 13.052], [0.51, 3.452, 14.782], [2.669, 9.17, 14.363], [8.184, 0.923, 16.169], [6.119, 1.576, 14.212], [8.493, 1.946, 18.474], [9.336, 4.018, 16.27], [2.549, 0.389, 15.311], [7.269, 4.827, 15.629], [10.391, 8.735, 12.126], [9.711, 9.579, 16.529], [7.51, 9.87, 18.058], [1.794, 5.013, 13.585], [4.484, 1.06, 16.108], [6.504, 9.652, 13.507], [3.506, 5.843, 15.749], [9.378, 7.19, 19.801], [0.799, -0.016, 15.988], [4.769, 3.83, 15.039]]}, "run_times": ["melt and quench of 2 cells with the learned potential PET-MAD, 64 runs (164 atoms): 2,234 to 7,259 s each on 4 vCPUs (AMD EPYC, Intel Xeon).", "r²SCAN relaxation, 128 runs (164 atoms): 120 to 1,363 s each on 16 vCPUs (AMD EPYC, Intel Xeon).", "HSE06 single point, 4 runs (164 atoms): 431 to 812 s each on 16 vCPUs (AMD EPYC, Intel Xeon)."]}